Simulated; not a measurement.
{"conductor": "ZrSi2 (C49)", "space_group": "Cmcm", "grain_boundary": "asymmetric 101° boundary (-1 -2 0)/(0 2 1)", "series": ["Asymmetric high-angle grain boundaries in ZrSi2 (C49)"], "method_of_the_energies": "Plane-wave PAW DFT in our DFT code, at 0 K, without vibrations or spin–orbit coupling. The periodic cell has 234 atoms, and two boundaries about 16 Å apart, which an inversion makes alike. r²SCAN relaxed its atoms (to 0.015 eV/Å, on a coarser mesh, and without the program's test for saddles) and its third vector. The energies are single points on a mesh of 18 k-points in the whole zone, in a single layer along the normal, with a Gaussian smearing of 0.15 eV extrapolated to none, and with the search for lower electronic states on. Those in PBEsol and RPBE are on r²SCAN's structures, scaled evenly to each method's own bulk volume. The plane waves fade out smoothly around 450 eV in r²SCAN, 450 eV in PBEsol and 450 eV in RPBE. The boundary's energy is the excess over the perfect crystal, strained as each grain is, on the same k-points in the plane, so that much of their error cancels.", "method_of_the_resistance": "Landauer transmission at zero bias between two semi-infinite perfect crystals, from plane-wave PAW DFT in our DFT code, in r²SCAN, PBEsol and LAK (the meta-GGA of Lebeda, Aschebrock and Kümmel), all on one structure. The junction's potential comes from a slab of 337 atoms, with about 15 Å or more of each crystal, k-points that span 38 Å or more, a Gaussian smearing of 0.1 eV and no search for lower electronic states. Each crystal's potential comes from a bulk run of its own. The plane waves fade out smoothly around 300 eV in r²SCAN, 300 eV in PBEsol and 570 eV in LAK. The conductance per area, G, is averaged over the electrons' energies at 300 K, with the atoms at rest, and is summed over 44 inequivalent k-points in r²SCAN, on a fixed mesh of 14×6. With G₁ and G₂ the perfect crystals' ballistic conductances, the specific resistance is 1/G − (1/G₁ + 1/G₂)/2, a formula that takes the arriving electrons' directions to be randomised. 1 fΩ m² is 10⁻¹⁵ Ω m². The junction is one boundary of the periodic cell, cut midway to the next on each side, and not relaxed again. The program's second, refined self-consistent run was left out.", "structure_found_by": "Learned potentials only proposed the structures. 4 independent searches, and one more from their best, made 12,096 trials on the learned PET-MAD-XS, many with annealing, that varied the grains' slide and the boundary's number of atoms, and exchanged unlike atoms, at the crystal's own composition. The learned PET-MAD ranked the best, and another learned potential annealed the lowest again. r²SCAN relaxed 15 candidates, and this is the lowest that ended soundly, as the relaxation's mesh ranked them. No larger repeat was tried, and the search kept the boundary to a layer about 10 Å thick.", "tests": "These tests began from our usual meshes, which have a single layer of k-points along the normal. We tested one randomly drawn high-angle boundary in each of nine conductors, in r²SCAN. Grains about 1.7 times as thick changed the energy by at most 3%. Outside MoSi2, they changed the resistance by 4% in Cu and by under 2% in the rest. In six, 18 Å of each crystal in place of 11, and a finer sum over k-points, each changed the resistance by under 1%. MoSi2's changed by 7% with a longer slab and by 2% with a finer sum. Searches twice as long, from other seeds, changed the energy by at most 1.9% for eight boundaries in elemental metals and eight in compounds, but two of their resistances by 5 and 9%. For one boundary each in CoAl, RhAl, IrAl, NiSi and NiSi2, 22 Å of each crystal in place of 15 changed the resistance by at most 0.4%, though a crystal's potential had strayed by up to 0.5 eV. On 15 ordered grain boundaries in 11 conductors, 25 Å of each crystal in the slab changed the resistance by at most 0.5%. As a second code, SIESTA with TBtrans repeated 21 of our smaller general boundaries and faults in PBEsol, on the same structures and by the same formula. Of those, 9 had guests, and all were drawn at random. Our DFT code's whole resistance differed from SIESTA's by a median 0.9%, and by at most 19%.", "lab_check": "We found no usable measurement of the resistance of a boundary or fault in such a compound. On elemental metals' clean boundaries this method missed its lab check, as in earlier studies, since real polycrystals resisted up to several times as much. These energies haven't been compared with measurements.", "geometry": {"chosen": "At random, from the boundaries with unlike planes on the two sides that fit a small periodic cell, are turned by over 15° and lie over 10° from a symmetric one. It stands for a general boundary, but isn't a draw from a real film's.", "lower grain": {"plane": "(-1 -2 0)", "along_x": "[0 0 -1]"}, "upper grain": {"plane": "(0 2 1)", "along_x": "[-1 0 0]"}, "disorientation_deg": 101, "that_smallest_equivalent_rotation's_axis_from_the_boundary's_normal_deg": 90, "largest_strain_of_either_grain_in_the_plane_percent": 0.29, "r²SCAN_lattice_constants_A": [3.688, 14.865, 3.666]}, "doubts": ["Some of these results are doubtful; see the notes after them."], "energy_J_m2": {"r²SCAN": 0.87, "PBEsol": 1.01, "RPBE": 0.82}, "resistance": {"r²SCAN": {"specific_resistance_fOhm_m2": 5.81, "conductance_per_fOhm_m2": 0.1127, "perfect_crystal's_ballistic_conductance_per_fOhm_m2": {"lower grain": 0.303, "upper grain": 0.353}, "percent_of_channels_reflected": {"lower grain": 62.8, "upper grain": 68.1}, "percent_that_must_reflect_for_want_of_a_channel_at_the_same_wavevector_of_this_cell": {"lower grain": 8.0, "upper grain": 21.0}, "change_in_the_resistance_on_every_other_k_point_percent": -12.5}, "PBEsol": {"specific_resistance_fOhm_m2": 5.78, "conductance_per_fOhm_m2": 0.1144, "perfect_crystal's_ballistic_conductance_per_fOhm_m2": {"lower grain": 0.316, "upper grain": 0.362}, "percent_of_channels_reflected": {"lower grain": 63.7, "upper grain": 68.4}, "percent_that_must_reflect_for_want_of_a_channel_at_the_same_wavevector_of_this_cell": {"lower grain": 9.0, "upper grain": 21.0}, "change_in_the_resistance_on_every_other_k_point_percent": -13.1}, "LAK": {"specific_resistance_fOhm_m2": 5.79, "conductance_per_fOhm_m2": 0.1127, "perfect_crystal's_ballistic_conductance_per_fOhm_m2": {"lower grain": 0.301, "upper grain": 0.352}, "percent_of_channels_reflected": {"lower grain": 62.5, "upper grain": 68.0}, "percent_that_must_reflect_for_want_of_a_channel_at_the_same_wavevector_of_this_cell": {"lower grain": 7.0, "upper grain": 20.0}, "change_in_the_resistance_on_every_other_k_point_percent": -12.4}}, "its_range_across_methods_as_percent_of_their_mean": 0.5, "resistivity_that_one_such_boundary_across_a_line_every_10_nm_would_add_uOhm_cm": {"r²SCAN": 58.1, "PBEsol": 57.8, "LAK": 57.9}, "resistance_over_that_of_a_wall_that_scatters_every_electron_at_random": {"r²SCAN": 1.9, "PBEsol": 1.9, "LAK": 1.9}, "copper_by_the_same_methods": {"of": "the mean of six asymmetric high-angle grain boundaries", "specific_resistance_fOhm_m2": {"r²SCAN": 0.185, "PBEsol": 0.184, "LAK": 0.19}, "this_one's_over_that": {"r²SCAN": 31, "PBEsol": 31, "LAK": 30}}, "another_form_of_this_boundary": {"about": "In r²SCAN, the highest form on which one of the searches ended, as the relaxation's mesh ranked them.", "energy_J_m2": 0.87, "specific_resistance_fOhm_m2": 4.31}, "the_boundary": {"about": "In r²SCAN, against the perfect crystal with as many atoms. An atom is disturbed if its dozen or so nearest neighbours lie, as a root mean square, over 0.24 Å from their places on either side, where one of the wrong element counts as missing.", "repeat's_area_A2": 122.0, "excess_volume_A3_per_A2": 0.29, "disturbed_atoms_per_nm2": 35.3, "thickness_of_their_layer_A": 5.9, "change_in_pairs_within_3.22_A_per_nm2": {"Si–Si": 2.5, "Si–Zr": -12.3, "Zr–Zr": 0.0}, "shortest_distances_A": {"Si–Si": {"here": 2.28, "in_the_bulk": 2.39}, "Si–Zr": {"here": 2.59, "in_the_bulk": 2.72}, "Zr–Zr": {"here": 3.3, "in_the_bulk": 3.64}}, "roomiest_hole's_distance_to_its_atoms_A": {"here": 2.35, "in_the_bulk": 2.04}}, "structure": {"repeat_in_the_plane_A": [[7.3544, 0.0, 0.0], [0.0, 16.5851, 0.0]], "lower_crystal": {"fills_the_heights_below_A": 0.0, "vectors_A": [[-3.6772, 0.0, 0.0], [0.0, -16.5851, 0.0], [0.0, 7.4736, 1.6505]], "atoms_A": [["Zr", 6.435, 24.749, 5.078], ["Zr", 4.597, 14.257, -0.126], ["Si", 4.597, 18.816, 2.135], ["Si", 6.435, 20.19, 2.817], ["Si", 6.435, 16.178, 0.826], ["Si", 4.597, 22.828, 4.125]]}, "atoms_between_A": [["Zr", 2.759, 2.339, 0.121], ["Zr", 6.434, 2.337, 0.125], ["Si", 4.597, 11.34, 0.496], ["Si", 0.919, 11.337, 0.498], ["Si", 4.6, 7.887, 0.819], ["Si", 0.916, 7.887, 0.82], ["Si", 6.435, 16.179, 0.82], ["Si", 2.759, 16.185, 0.821], ["Si", 6.435, 12.714, 1.19], ["Si", 2.758, 12.713, 1.19], ["Zr", 0.918, 5.149, 1.512], ["Zr", 4.6, 5.148, 1.512], ["Zr", 6.436, 9.813, 1.809], ["Zr", 2.758, 9.812, 1.811], ["Si", 4.601, 2.212, 2.119], ["Si", 0.916, 2.212, 2.118], ["Si", 6.435, 7.107, 2.436], ["Si", 2.76, 7.106, 2.437], ["Si", 4.594, 15.339, 2.484], ["Si", 0.921, 15.338, 2.485], ["Si", 2.758, 3.58, 2.822], ["Si", 6.436, 3.581, 2.829], ["Zr", 4.598, 12.593, 3.189], ["Zr", 0.919, 12.592, 3.191], ["Zr", 6.435, 0.681, 3.399], ["Zr", 2.758, 0.688, 3.42], ["Si", 4.6, 9.746, 3.859], ["Si", 0.917, 9.746, 3.859], ["Si", 4.569, 6.298, 4.062], ["Si", 0.947, 6.298, 4.062], ["Si", 2.758, 14.544, 4.086], ["Si", 6.435, 14.547, 4.089], ["Si", 2.758, 11.101, 4.598], ["Si", 6.435, 11.096, 4.603], ["Zr", 4.587, 3.478, 4.821], ["Zr", 0.931, 3.478, 4.822], ["Zr", 2.759, 8.199, 5.104], ["Zr", 6.435, 8.178, 5.109], ["Si", 6.436, 5.457, 5.409], ["Si", 0.892, 0.694, 5.466], ["Si", 4.625, 0.694, 5.466], ["Si", 2.759, 5.481, 5.472], ["Si", 0.918, 13.689, 5.785], ["Si", 4.599, 13.688, 5.786], ["Si", 2.759, 1.808, 6.385], ["Si", 6.436, 1.956, 6.45], ["Zr", 4.594, 10.935, 6.586], ["Zr", 0.923, 10.935, 6.587], ["Zr", 2.758, 15.648, 6.661], ["Zr", 6.436, 15.671, 6.676], ["Si", 2.758, 13.003, 7.257], ["Si", 6.437, 13.015, 7.258], ["Si", 5.299, 4.367, 7.32], ["Si", 0.225, 4.376, 7.32], ["Si", 0.923, 8.282, 7.462], ["Si", 4.597, 8.283, 7.462], ["Si", 2.761, 6.744, 7.494], ["Si", 6.438, 6.687, 7.507], ["Zr", 2.761, 4.059, 7.735], ["Si", 0.928, 16.092, 8.635], ["Si", 4.59, 16.09, 8.635], ["Si", 6.437, 11.493, 9.002], ["Si", 2.759, 11.49, 9.008], ["Si", 4.68, 3.132, 9.276], ["Si", 0.84, 3.134, 9.275], ["Zr", 4.61, 6.088, 9.574], ["Zr", 0.911, 6.089, 9.575], ["Zr", 6.436, 14.269, 9.786], ["Zr", 2.759, 14.263, 9.786], ["Zr", 2.76, 1.251, 9.842], ["Zr", 6.438, 1.196, 9.9], ["Zr", 4.601, 9.645, 9.921], ["Zr", 0.92, 9.645, 9.921], ["Si", 2.76, 4.112, 10.598], ["Si", 4.601, 12.352, 10.614], ["Si", 0.918, 12.352, 10.616], ["Si", 6.437, 4.127, 10.622], ["Si", 2.761, 7.694, 10.708], ["Si", 6.437, 7.691, 10.718], ["Si", 4.591, 15.81, 10.966], ["Si", 0.928, 15.81, 10.966], ["Si", 0.924, 1.421, 11.88], ["Si", 4.597, 1.421, 11.88], ["Si", 2.759, 9.722, 11.898], ["Si", 6.437, 9.721, 11.903], ["Si", 4.594, 4.949, 12.246], ["Si", 0.925, 4.949, 12.246], ["Si", 6.438, 13.147, 12.299], ["Si", 2.761, 13.145, 12.299], ["Zr", 0.921, 7.653, 12.89], ["Zr", 4.6, 7.653, 12.891], ["Zr", 6.437, 15.903, 12.963], ["Zr", 2.76, 15.901, 12.964], ["Zr", 2.761, 2.983, 13.153], ["Zr", 6.438, 2.984, 13.168], ["Zr", 4.599, 11.227, 13.235], ["Zr", 0.921, 11.228, 13.236], ["Si", 2.761, 5.734, 13.861], ["Si", 6.439, 5.736, 13.871], ["Si", 4.599, 13.978, 13.915], ["Si", 0.922, 13.978, 13.916], ["Si", 0.923, 0.887, 14.211], ["Si", 4.597, 0.887, 14.21], ["Si", 2.759, 9.145, 14.232], ["Si", 6.437, 9.142, 14.235], ["Si", 4.595, 3.069, 15.163], ["Si", 0.925, 3.069, 15.164], ["Si", 6.437, 11.321, 15.23], ["Si", 2.761, 11.322, 15.231], ["Si", 0.92, 6.52, 15.511], ["Si", 4.601, 6.519, 15.513], ["Si", 6.436, 14.788, 15.547], ["Si", 2.759, 14.786, 15.547], ["Zr", 6.439, 0.962, 16.206], ["Zr", 2.761, 0.962, 16.208], ["Zr", 0.922, 9.234, 16.249], ["Zr", 4.598, 9.233, 16.252], ["Zr", 2.761, 4.596, 16.462], ["Zr", 6.437, 4.596, 16.465], ["Zr", 4.598, 12.868, 16.507], ["Zr", 0.92, 12.867, 16.508]], "upper_crystal": {"fills_the_heights_above_A": 16.831, "vectors_A": [[-3.6772, 0.0, 0.0], [-1.8386, -8.2926, 0.0], [0.0, 1.6222, 3.2904]], "atoms_A": [["Zr", 4.599, 9.242, 16.232], ["Zr", 4.599, -0.461, 23.063], ["Si", 4.599, 4.108, 20.81], ["Si", 4.599, 4.673, 18.486], ["Si", 4.599, 0.652, 20.469], ["Si", 4.599, 8.129, 18.826]]}}, "notes_on_the_results": {"doubts": ["In r²SCAN another form, within 0.01 J/m² of this one, resists 26% less.", "In r²SCAN, PBEsol and LAK: the sum over k-points may be over 5% off.", "In LAK: a crystal's potential in the slab strays from its bulk's by over 0.15 eV somewhere, so the slab may be too short."]}, "run_times": ["r²SCAN relaxation of the bulk, in our DFT code (6 atoms): 9 s on one H100.", "r²SCAN relaxation of the two strained crystals, in our DFT code (6 atoms): 31 s on one H100.", "search for the boundary's low forms, on the learned potentials PET-MAD-XS and PET-MAD, 5 runs: 5,464 to 5,524 s each on 32 vCPUs (AMD EPYC, Intel Xeon).", "anneals by molecular dynamics, and relaxations with a learned potential, and not DFT, 3 runs (216 to 234 atoms): 494 to 578 s each on one shared H100.", "r²SCAN relaxation of a form of the boundary, in our DFT code, 11 runs (216 to 234 atoms): 129 to 508 s each on 16 vCPUs (AMD EPYC, AMD EPYC 9755, AMD EPYC 9R45, Intel Xeon, Intel Xeon 6975P-C, Intel Xeon Platinum 8488C).", "r²SCAN single points of the grains' perfect crystals, in our DFT code, 2 runs (6 atoms): 7 to 16 s each on one H100.", "r²SCAN relaxation of a form of the boundary, in our DFT code, 4 runs (216 to 234 atoms): 12 to 20 s each on one H100.", "r²SCAN single point of the bicrystal, in our DFT code (234 atoms): 42 s on one H100.", "PBEsol relaxation of the bulk, in our DFT code (6 atoms): 12 s on one H100.", "PBEsol single point of the bicrystal, in our DFT code (234 atoms): 24 s on one H100.", "PBEsol single points of the grains' perfect crystals, in our DFT code (6 atoms): 116 s on 16 vCPUs (AMD EPYC 9755).", "RPBE relaxation of the bulk, in our DFT code (6 atoms): 14 s on one H100.", "RPBE single point of the bicrystal, in our DFT code (234 atoms): 25 s on one H100.", "RPBE single points of the grains' perfect crystals, in our DFT code (6 atoms): 76 s on 16 vCPUs (Intel Xeon 6975P-C).", "r²SCAN transmission in our DFT code, 2 runs (328 to 337 atoms): 135 to 151 s each on one H100.", "PBEsol transmission in our DFT code (337 atoms): 130 s on one H100.", "LAK transmission in our DFT code (337 atoms): 560 s on one H100.", "r²SCAN single point of the bicrystal, in our DFT code (216 atoms): 2,264 s on 16 vCPUs (Intel Xeon 6975P-C)."]}